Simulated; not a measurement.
{"formula": "Cs2SnP2Se6", "space_group": "P2_1/c", "property": "the gap and the moments in HISS, a hybrid with two range separations", "method": {"name": "a middle-range hybrid, starting from the crystal as relaxed in r²SCAN+rVV10", "program": "dft", "run_in": "HISS", "in_general": "HISS has exact exchange only at middle range (Lucero et al., 2012). Spin–orbit coupling and zero-point motion are left out. Allowing for those, in our tests it usually beat HSE06 in main-group semiconductors above 1.5 eV (tetrahedral ones mostly within 0.3), copper and silver halides, and wide-gap ionic crystals, though there it stays too narrow. Narrower gaps were too wide, and transition-metal oxides' by up to 3 eV. The DFT code gives the levels and the moments, and our own scripts find the band edges among them.", "caveats": ["The authors of HISS fitted its three parameters partly to the band gaps of a small set of solids, and this crystal may have been among them."]}, "notes": ["The DFT code calculated the crystal as relaxed in r²SCAN+rVV10, with no atom moved, in HISS, which has exact exchange only at middle range, on PBE: at most 36%, where two electrons are 0.8 Å apart, and none where they meet or are far apart."], "values": {"band_gap_by_HISS_in_eV": 3.04, "excess_of_the_least_direct_gap_over_the_band_gap_by_HISS_in_eV": 0}, "structure": {"cell": {"a": 10.08, "b": 12.77, "c": 11.274, "beta": 94.26}, "sites": [["Cs", "4e", 0.1093, 0.1628, 0.1012], ["Cs", "4e", 0.3426, 0.6549, 0.8418], ["Sn", "4e", 0.2871, 0.0254, 0.7242], ["P", "4e", 0.0165, 0.0408, 0.4125], ["P", "4e", 0.4684, 0.5797, 0.4648], ["Se", "4e", -0.0038, 0.582, 0.7743], ["Se", "4e", 0.1532, 0.65, 0.1138], ["Se", "4e", 0.2073, 0.1163, 0.4279], ["Se", "4e", 0.2484, 0.564, 0.4421], ["Se", "4e", 0.4621, 0.1976, 0.91], ["Se", "4e", 0.4559, 0.0946, 0.2106]], "relaxed_in": "r²SCAN+rVV10", "starting_structure": "a measured one from the Crystallography Open Database"}, "notes_on_the_results": {"notes": ["Band gap (HISS): 3.04 eV, direct, at Γ. r²SCAN+rVV10's own gap is 2.21 eV, and direct."]}, "run_times": {"this_calculation": ["HISS single point with band energies (44 atoms, 4 k-points, bands at 7 k-points): 23 min on 32 vCPUs (AMD EPYC)."]}}